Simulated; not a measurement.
{"material": "amorphous Si₄O₅N₂", "defect": "Sn in place of Si", "method": "These results are calculated by density functional theory, in the hybrid HSE06 unless a key names another functional. The film is modelled by 6 periodic cells, with no surface, which were chosen from 32 for a low energy, a wide gap and few dangling bonds. First learned NEP potentials quenched them from the melt at about 4 K/ps and a chosen density, with springs against gas molecules, and the learned PET-MAD-S 1.6 annealed those. r²SCAN then aged each by keeping whichever of over 100 local disturbances lowered it, and r²SCAN+rVV10 relaxed it to zero stress. Plain r²SCAN then relaxed its atoms once more. Each site is a random Si atom of a cell. The film only relaxes about the defect, and isn't melted or annealed with it, so an impurity that was there during growth may be bonded otherwise. Our plane-wave PAW DFT code relaxed each charge at fixed volume and spin, first in r²SCAN (500 eV) from distorted starts and from the neighbouring charges' structures, and then in HSE06 (450 eV) from the best of those, at the k-point (¼, ¼, ¼), with Γ too for the band edges. Spin–orbit coupling and zero-point motion are left out. Charged cells have Kumagai and Oba's correction, and vertical levels that of Gake et al., both in our own code, with the film's dielectric constants from perturbation theory in r²SCAN, at Γ in one to three of its cells.", "known_error": "In our tests, mostly on vacancies, H and main-group guests in oxides and nitrides, a site's thermodynamic level in HSE06 moved by 0.05 eV in VASP at the same structures (root mean square), by 0.2 in a cell four times as large, and by 0.2 with 60% more starts, which moved a mean of six sites by 0.1. Most hardly moved, and a few by 1 eV or more. Those starts moved HSE06's vertical levels by 0.4 eV, and formation energies in both HSE06 and r²SCAN by 0.2, apart from two sites in Si₃N₄. Where we compared them, HSE06's gaps of such cells lay from about 1.5 eV under measured ones (SiO₂ and AlN) to about 1 over (Nb₂O₅), so whether a level near an edge is in a real film's gap isn't settled.", "check_against_measurements": "We found no measured level of an identified defect in an amorphous nitride. In HSE06, eleven vertical levels in amorphous oxides were 0.9 eV from measured absorption, photoemission and detrapping energies (root mean square), which misses our bar of 0.6, though an absorption also has the attraction that these leave out. The error in a change was 1.2 eV, against 2.1 for predicting none. HSE06's thermodynamic levels in two silicate glasses failed against redox potentials in melts: under 80% of pairs were in order, and changes were worse than predicting none. A melt compensates each charge and these cells don't, and the errors follow the defect's charge, by about 1 eV for each unit.", "warnings": ["Some of these results are doubtful; see the notes after them."], "definitions": "A level is the Fermi level at which two relaxed charges are equal in energy, whatever barrier lies between them. A vertical level keeps the atoms of its first charge, and has no attraction between electron and hole. Each method's edges are its own highest filled and lowest empty levels of the same cell with nothing added. They can be tail states, and they and the film's own traps can lie on the miscoordinated atoms that a fast quench leaves. U is the level at which a charge gains an electron less that at which it loses one. It is given only at sites where every carrier is on or beside the defect, and the spin on the Sn changes in both steps with no bond between anions made or broken, so its mean needn't be the difference of the mean levels. A carrier counts as spread if under about half of it lies in a sphere of 15 atoms' volume. So small a cell can't hold a shallow, hydrogen-like state. A state with no unpaired electron is spin-restricted. Each method has its own state of each charge, which is the lowest that it found, except that one with a spread carrier has to be 0.7 eV lower to count, and one with a carrier trapped elsewhere 0.5 eV. Charges that weren't tried can be lower, as the film itself can trap further carriers. A bond is any contact within 0.45 Å of the covalent radii's sum that no third atom bridges at over 80°. Formation energies have the Fermi level at the method's own valence edge, and exchange atoms with grey Sn and Si. They leave out what the glass itself gained, where undoing the defect shows a gain. If the Sn held all the change, its formal valence would be the charge plus 4. An atom's spin or share is that in its Voronoi cell.", "charges_tried": ["+1", "0", "−1", "−2"], "site": "3 of 6", "place_angstrom": [8.73, 2.47, 10.25], "bonds_of_the_Si_that_was_there_in_r2scan": "O at 1.60, O at 1.61, O at 1.63, O at 1.65 Å", "the_host_cells_atoms_by_number_of_bonds_in_r2scan": {"N": {"2": 1, "3": 19}, "O": {"2": 49, "3": 1}, "Si": {"4": 40}}, "structure_before_relaxing_made_from_the_r2scan_host": {"lattice_angstrom": [[11.6, 0.267, -0.137], [0.267, 11.379, 0.111], [-0.137, 0.111, 11.269]], "positions_angstrom": {"N1": [10.66, 8.31, 9.76], "N2": [6.32, 10.65, 8.86], "N3": [9.03, 11.58, 1.66], "N4": [0.38, 2.73, 5.43], "N5": [5.75, 4.04, 0.46], "N6": [9.39, 2.13, 3.01], "N7": [0.46, 5.58, 5.05], "N8": [8.71, 9.1, 3.46], "N9": [8.63, 5.84, 7.69], "N10": [0.14, 0.65, 1.58], "N11": [6.67, 2.21, 2.33], "N12": [10.75, 4.31, 6.97], "N13": [6.75, 9.85, 6.01], "N14": [4.08, 11.04, 10.7], "N15": [3.14, 1.03, 8.37], "N16": [11.04, 7.17, 7.24], "N17": [11.23, 8.55, 4.75], "N18": [7.51, 11.49, 4.0], "N19": [1.23, 5.93, 2.29], "N20": [3.11, 2.29, 5.88], "O21": [8.53, 3.52, 9.01], "O22": [10.58, 6.41, 0.52], "O23": [11.06, 1.41, 7.45], "O24": [10.73, 4.4, 2.2], "O25": [3.9, 9.74, 8.29], "O26": [10.17, 6.84, 2.97], "O27": [8.75, 8.47, 7.62], "O28": [2.94, 11.08, 1.73], "O29": [3.9, 3.63, 8.17], "O30": [2.16, 3.85, 3.79], "O31": [10.66, 10.77, 3.22], "O32": [3.96, 5.94, 7.03], "O33": [4.07, 2.56, 1.99], "O34": [8.33, 3.08, 0.31], "O35": [1.47, 10.13, 3.6], "O36": [3.3, 7.2, 0.8], "O37": [1.34, 1.04, 10.48], "O38": [1.55, 10.59, 7.69], "O39": [4.62, 1.1, 4.02], "O40": [4.81, 9.13, 1.45], "O41": [5.85, 6.69, 0.59], "O42": [3.05, 4.59, 0.67], "O43": [1.83, 1.27, 3.64], "O44": [1.87, 7.54, 6.35], "O45": [5.56, 0.97, 6.52], "O46": [10.76, 10.06, 7.71], "O47": [6.25, 8.66, 4.02], "O48": [3.63, 11.07, 6.06], "O49": [3.56, 2.44, 10.71], "O50": [9.65, 4.41, 4.5], "O51": [1.16, 6.38, 10.83], "O52": [8.02, 4.45, 2.36], "O53": [11.61, 11.2, 5.51], "O54": [8.81, 10.16, 10.03], "O55": [7.75, 1.23, 9.98], "O56": [11.31, 10.87, 10.62], "O57": [6.25, 4.62, 7.84], "O58": [5.22, 0.18, 1.65], "O59": [1.4, 2.96, 7.97], "O60": [4.95, 8.57, 10.26], "O61": [7.26, 5.57, 10.06], "O62": [10.77, 5.58, 9.39], "O63": [6.6, 7.23, 6.44], "O64": [3.04, 6.22, 4.48], "O65": [4.67, 5.67, 9.63], "O66": [4.3, 8.2, 5.75], "O67": [10.1, 9.19, 1.02], "O68": [8.22, 11.56, 7.68], "O69": [10.29, 2.01, 10.48], "O70": [8.93, 7.15, 5.3], "Si71": [2.94, 1.07, 10.08], "Si72": [4.12, 3.39, 0.61], "Si73": [5.16, 1.51, 2.57], "Si74": [10.22, 0.91, 2.2], "Si75": [3.32, 6.95, 5.93], "Si76": [3.11, 10.95, 7.59], "Si77": [11.1, 5.98, 1.97], "Si78": [7.33, 9.91, 4.32], "Si79": [1.48, 0.11, 2.59], "Si80": [4.7, 5.01, 8.13], "Si81": [7.89, 1.13, 2.8], "Si82": [7.65, 4.85, 8.64], "Si83": [4.25, 1.02, 5.56], "Si84": [11.66, 11.25, 7.12], "Si85": [5.82, 5.58, 10.8], "Si86": [10.34, 5.67, 7.84], "Si87": [4.74, 7.85, 0.46], "Si88": [5.88, 8.44, 5.6], "Si89": [10.32, 8.54, 8.07], "Si90": [9.41, 10.02, 2.23], "Si91": [8.19, 7.19, 6.76], "Si92": [10.2, 9.68, 10.7], "Si93": [9.71, 7.88, 4.1], "Si94": [9.41, 3.85, 3.0], "Si95": [1.88, 2.52, 4.67], "Si96": [2.24, 5.98, 0.85], "Si97": [0.07, 2.6, 7.14], "Si98": [2.92, 2.53, 7.57], "Si99": [11.06, 4.46, 5.28], "Si100": [11.49, 0.99, 10.96], "Si101": [11.18, 6.78, 10.39], "Si102": [7.14, 3.5, 1.34], "Si103": [1.76, 5.41, 3.88], "Si104": [6.72, 11.09, 7.17], "Si105": [0.36, 7.08, 5.94], "Si106": [4.88, 10.02, 9.55], "Si107": [7.88, 11.23, 9.26], "Si108": [11.73, 10.12, 4.33], "Si109": [4.36, 10.63, 1.11], "Sn110": [8.73, 2.47, 10.25]}}, "gap_in_hse06_ev": 5.06, "gap_in_r2scan_ev": 4.09, "levels": [{"charges": "+1/0", "above_valence_edge_in_hse06_ev": 0.35, "below_conduction_edge_in_hse06_ev": 4.71, "above_valence_edge_in_r2scan_ev": -0.25, "notes_on_hse06": ["Here a carrier lies mainly on the film's atoms beyond the defect's first neighbours at charge +1, in a trap that the film has anyway or that the defect made."]}, {"charges": "0/−1", "above_valence_edge_in_hse06_ev": 2.01, "below_conduction_edge_in_hse06_ev": 3.06, "above_valence_edge_in_r2scan_ev": 1.24}, {"charges": "−1/−2", "above_valence_edge_in_hse06_ev": 2.72, "below_conduction_edge_in_hse06_ev": 2.34, "above_valence_edge_in_r2scan_ev": 2.09}], "vertical_levels": [{"from_charge": "0", "to_charge": "−1", "above_valence_edge_in_hse06_ev": 4.85, "below_conduction_edge_in_hse06_ev": 0.21}, {"from_charge": "−1", "to_charge": "0", "above_valence_edge_in_hse06_ev": 0.22, "below_conduction_edge_in_hse06_ev": 4.85}, {"from_charge": "−1", "to_charge": "−2", "above_valence_edge_in_hse06_ev": 4.1, "below_conduction_edge_in_hse06_ev": 0.97}, {"from_charge": "−2", "to_charge": "−1", "above_valence_edge_in_hse06_ev": 1.53, "below_conduction_edge_in_hse06_ev": 3.53}], "u_by_charge_in_hse06_ev": {"−1": 0.72}, "states_in_hse06": [{"charge": "+1", "unpaired_electrons": 1, "carriers": "some trapped elsewhere in the film", "lowest_of_the_charges_tried_at_fermi_levels": "below 0.35 eV", "formation_energy_in_r2scan_ev": 4.95, "correction_included_in_hse06_ev": 0.5, "bonds_of_the_added_Sn": "O at 1.88, O at 1.91, O at 1.91, O at 2.07 Å", "atoms_with_most_spin": [{"atom": "N18", "spin": 0.82, "from_the_added_atom_angstrom": 5.6, "bonds": "Si at 1.69, Si at 1.70 Å"}], "unpaired_electrons_tried_in_either_method": [1], "starts": {"HSE06": 3, "r²SCAN": 16}, "largest_force_ev_per_angstrom": 0.018, "relaxed_positions_of_atoms_that_moved_over_0.15_angstrom": {"N2": [6.16, 10.52, 8.78], "N3": [9.24, 11.58, 1.86], "N6": [9.43, 2.34, 2.82], "N8": [8.81, 9.28, 3.59], "N10": [0.28, 0.56, 1.77], "N17": [11.27, 8.5, 4.9], "N18": [7.78, 11.56, 4.1], "O21": [8.44, 3.47, 8.66], "O23": [10.88, 1.41, 7.31], "O24": [10.62, 4.58, 2.16], "O25": [3.59, 9.75, 8.37], "O26": [10.18, 7.01, 2.96], "O28": [2.95, 10.92, 1.86], "O31": [11.13, 9.97, 2.77], "O34": [8.3, 3.38, 0.46], "O35": [1.63, 10.22, 4.0], "O38": [1.5, 10.87, 7.15], "O39": [4.85, 1.15, 4.11], "O43": [2.04, 1.32, 3.67], "O45": [5.62, 1.14, 6.59], "O48": [3.86, 11.08, 6.11], "O52": [7.85, 4.56, 2.55], "O53": [11.15, 11.16, 5.28], "O54": [8.84, 10.17, 9.88], "O55": [7.31, 0.98, 10.23], "O56": [11.29, 10.72, 10.8], "O57": [6.16, 4.64, 7.72], "O59": [1.31, 2.83, 7.97], "O60": [4.8, 8.5, 10.2], "O61": [7.21, 5.43, 9.97], "O67": [9.67, 9.09, 0.87], "O68": [8.1, 11.62, 7.81], "O69": [10.31, 1.82, 11.22], "Si74": [10.26, 1.35, 1.72], "Si79": [1.59, 0.05, 2.81], "Si81": [8.06, 1.24, 2.79], "Si82": [7.57, 4.85, 8.49], "Si84": [11.52, 11.29, 6.86], "Si90": [9.61, 9.96, 2.23], "Si94": [9.34, 4.04, 3.0], "Si100": [11.69, 0.72, 11.2], "Si102": [7.05, 3.6, 1.47], "Si106": [4.71, 9.95, 9.52], "Si107": [7.69, 11.11, 9.31], "Sn110": [8.58, 2.41, 10.24]}}, {"charge": "0", "unpaired_electrons": 0, "lowest_of_the_charges_tried_at_fermi_levels": "above 0.35 eV and below 2.01 eV", "formation_energy_in_r2scan_ev": 4.7, "bonds_of_the_added_Sn": "O at 1.90, O at 1.92, O at 1.92, O at 1.93 Å", "unpaired_electrons_tried_in_either_method": [0], "starts": {"HSE06": 1, "r²SCAN": 17}, "largest_force_ev_per_angstrom": 0.036, "relaxed_positions_of_atoms_that_moved_over_0.15_angstrom": {"N2": [6.26, 10.45, 8.78], "O21": [8.35, 3.49, 8.66], "O25": [3.73, 9.72, 8.35], "O34": [8.37, 3.33, 0.44], "O37": [1.49, 0.92, 10.54], "O38": [1.53, 10.78, 7.54], "O52": [7.95, 4.47, 2.55], "O53": [11.42, 11.21, 5.5], "O55": [7.33, 1.03, 10.11], "O57": [6.14, 4.75, 7.7], "O60": [4.82, 8.48, 10.24], "O69": [10.55, 1.97, 10.48], "Si82": [7.56, 4.88, 8.48], "Si100": [11.64, 0.89, 11.02], "Si107": [7.75, 11.09, 9.32]}}, {"charge": "−1", "unpaired_electrons": 1, "carriers": "on or beside the defect", "lowest_of_the_charges_tried_at_fermi_levels": "above 2.01 eV and below 2.72 eV", "formation_energy_in_r2scan_ev": 5.93, "correction_included_in_hse06_ev": 0.13, "bonds_of_the_added_Sn": "O at 1.95, O at 1.97, O at 1.99, O at 2.30 Å", "atoms_with_most_spin": [{"atom": "Sn110", "spin": 0.53}, {"atom": "O69", "spin": 0.12, "from_the_added_atom_angstrom": 2.3, "bonds": "Si at 1.69, Si at 1.72, Sn at 2.30 Å"}, {"atom": "O21", "spin": 0.12, "from_the_added_atom_angstrom": 2.0, "bonds": "Si at 1.58, Sn at 1.97 Å"}], "unpaired_electrons_tried_in_either_method": [1], "starts": {"HSE06": 1, "r²SCAN": 18}, "largest_force_ev_per_angstrom": 0.024, "relaxed_positions_of_atoms_that_moved_over_0.15_angstrom": {"N2": [6.21, 10.53, 8.8], "N3": [9.32, 11.54, 1.86], "N6": [9.48, 2.29, 2.85], "N8": [8.8, 9.27, 3.59], "N10": [0.34, 0.46, 1.9], "N11": [6.82, 2.17, 2.18], "N13": [6.75, 10.01, 5.99], "N17": [11.21, 8.47, 4.92], "N18": [7.5, 11.66, 3.98], "O21": [7.99, 3.45, 8.5], "O23": [10.87, 1.38, 7.28], "O25": [3.62, 9.81, 8.41], "O28": [3.0, 10.87, 1.95], "O29": [3.68, 3.76, 8.26], "O31": [11.16, 9.85, 2.77], "O32": [3.75, 6.07, 7.08], "O33": [4.22, 2.49, 2.02], "O34": [8.38, 3.34, 0.22], "O35": [1.67, 10.13, 4.07], "O37": [1.42, 0.84, 10.61], "O38": [1.54, 10.9, 7.18], "O39": [4.77, 1.4, 4.16], "O43": [2.05, 1.26, 3.79], "O45": [5.64, 1.17, 6.65], "O46": [10.96, 10.01, 7.68], "O47": [6.27, 8.83, 4.0], "O48": [3.89, 11.15, 6.15], "O51": [1.14, 6.23, 10.81], "O53": [11.18, 11.12, 5.28], "O54": [8.89, 10.16, 9.86], "O55": [7.37, 1.01, 10.24], "O56": [11.35, 10.69, 10.86], "O57": [6.0, 4.89, 7.64], "O58": [5.24, 0.07, 1.88], "O59": [1.25, 2.82, 8.02], "O60": [4.81, 8.52, 10.22], "O61": [7.13, 5.59, 9.9], "O63": [6.6, 7.4, 6.42], "O67": [9.68, 9.06, 0.87], "O68": [8.14, 11.62, 7.82], "O69": [10.49, 1.82, 11.37], "Si73": [5.36, 1.48, 2.66], "Si74": [10.32, 1.32, 1.75], "Si78": [7.39, 10.07, 4.31], "Si79": [1.64, -0.02, 2.91], "Si80": [4.49, 5.13, 8.14], "Si81": [8.07, 1.17, 2.79], "Si82": [7.42, 4.93, 8.42], "Si83": [4.36, 1.18, 5.66], "Si84": [11.54, 11.27, 6.86], "Si88": [5.88, 8.6, 5.57], "Si90": [9.63, 9.93, 2.24], "Si100": [11.74, 0.68, 11.31], "Si107": [7.73, 11.15, 9.35], "Si108": [11.74, 9.95, 4.27], "Si109": [4.42, 10.57, 1.24], "Sn110": [8.78, 2.38, 9.95]}}, {"charge": "−2", "unpaired_electrons": 0, "carriers": "on or beside the defect", "lowest_of_the_charges_tried_at_fermi_levels": "above 2.72 eV", "formation_energy_in_r2scan_ev": 8.02, "correction_included_in_hse06_ev": 0.95, "bonds_of_the_added_Sn": "O at 2.05, O at 2.05, O at 2.10 Å", "unpaired_electrons_tried_in_either_method": [0, 2], "starts": {"HSE06": 2, "r²SCAN": 33}, "largest_force_ev_per_angstrom": 0.053, "relaxed_positions_of_atoms_that_moved_over_0.15_angstrom": {"N3": [9.4, 11.54, 1.89], "N6": [9.53, 2.29, 2.87], "N8": [8.78, 9.31, 3.58], "N9": [8.51, 5.89, 7.62], "N10": [0.4, 0.39, 1.96], "N11": [6.91, 2.18, 2.11], "N13": [6.73, 10.06, 5.94], "N14": [4.2, 11.04, 10.83], "N17": [11.17, 8.47, 4.92], "N18": [7.37, 11.69, 3.81], "N20": [3.12, 2.35, 6.03], "O21": [7.56, 3.44, 8.5], "O23": [10.89, 1.34, 7.21], "O24": [10.75, 4.56, 2.2], "O25": [3.68, 9.82, 8.42], "O28": [3.07, 10.88, 2.0], "O29": [3.66, 3.78, 8.27], "O31": [11.18, 9.77, 2.75], "O32": [3.56, 6.15, 7.18], "O33": [4.35, 2.41, 2.04], "O34": [8.44, 3.38, 0.1], "O35": [1.71, 10.04, 4.06], "O37": [1.47, 0.81, 10.65], "O38": [1.57, 10.86, 7.21], "O39": [4.77, 1.38, 4.17], "O42": [3.11, 4.51, 0.88], "O43": [2.05, 1.22, 3.86], "O44": [1.77, 7.7, 6.3], "O45": [5.65, 1.19, 6.66], "O46": [10.98, 9.97, 7.64], "O47": [6.24, 8.84, 3.98], "O48": [3.91, 11.16, 6.17], "O51": [1.15, 6.13, 10.82], "O53": [11.24, 11.09, 5.25], "O54": [8.96, 10.15, 9.79], "O55": [7.54, 1.06, 10.21], "O56": [11.39, 10.68, 10.89], "O57": [5.87, 5.13, 7.57], "O58": [5.31, 0.02, 1.86], "O59": [1.24, 2.82, 8.04], "O61": [7.05, 5.7, 9.85], "O62": [10.61, 5.54, 9.41], "O63": [6.6, 7.46, 6.42], "O65": [4.46, 5.71, 9.72], "O67": [9.66, 9.07, 0.85], "O69": [10.6, 1.83, 11.46], "Si71": [3.04, 1.03, 10.21], "Si72": [4.23, 3.31, 0.73], "Si73": [5.53, 1.39, 2.72], "Si74": [10.4, 1.32, 1.77], "Si75": [3.23, 7.1, 5.93], "Si78": [7.34, 10.1, 4.26], "Si79": [1.69, -0.06, 2.95], "Si80": [4.39, 5.21, 8.18], "Si81": [8.13, 1.19, 2.72], "Si82": [7.28, 4.96, 8.38], "Si83": [4.37, 1.2, 5.68], "Si84": [11.58, 11.23, 6.83], "Si88": [5.86, 8.63, 5.56], "Si90": [9.65, 9.93, 2.23], "Si94": [9.4, 3.99, 2.93], "Si98": [2.81, 2.56, 7.7], "Si100": [11.78, 0.68, 11.36], "Si102": [7.28, 3.53, 1.16], "Si108": [11.77, 9.9, 4.25], "Si109": [4.46, 10.57, 1.25], "Sn110": [8.96, 2.52, 9.68]}}], "notes_on_the_results": {"warnings": ["HSE06 often shares a hole between two O in silica, as at five of our six sites of Al there, where spin resonance finds it on one."]}}